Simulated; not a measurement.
{"formula": "Ba2CaAl2Ge2", "space_group": "Immm", "property": "optical response and colour of a metal", "method": {"name": "r²SCAN", "program": "dft", "known_error": "In our tests on 21 metals, its reflectance near 633 nm missed the measured one by 4 percentage points in the median, but by 19 to 28 in copper, TiN and AuAl₂, and in an earlier test by 38 in VN."}, "notes": ["The spectrum is that of independent particles, without local fields or spin–orbit coupling. The free electrons' damping isn't calculated, but taken as 0.1 eV. The transitions between bands are smeared by 0.1 eV, and their lifetimes, which would smooth peaks and dips, are left out.", "A reflectance is a flat surface's at normal incidence, and the colour is that of its mirror reflection in daylight. They and ε are means over polarisations. The film is free-standing and has that mean ε, and the sunlight is AM1.5G. The sphere is far smaller than the wavelength, and a value for a range is a mean over photon energy.", "The lowest plasmon is taken as the first energy at which ε₁ rises through zero with an ε₂ under 2, or under 5 if that zero is sharp. The strongest peak of energy loss can lie far higher. Over 8 eV ε₁ often grazes zero, so the plasmon can be many eV wide, and another zero could have counted. Its energy hasn't been tested against measurement."], "values": {"unscreened_plasma_energy_of_free_electrons_eV": 2.1, "least_unscreened_plasma_energy_over_polarisations_eV": 0.71, "polarisation_of_plasmon_and_onset": "along a", "lowest_plasmon_eV": 10.77, "interband_onset_eV": null, "reflectance_percent": {"450 nm": 45, "550 nm": 44, "633 nm": 46, "650 nm": 45}, "permittivity_at_633_nm": {"ε1": 9.9, "ε2": 18}, "interband_ε2": {"0.5 eV": 6.5, "0.75 eV": 9.9, "1 eV": 10, "1.25 eV": 13, "1.5 eV": 13, "2 eV": 17, "3 eV": 14, "5 eV": 6.1}, "colour_CIELAB": {"L*": 72, "a*": 1, "b*": -1, "C*": 1}, "sunlight_absorbed_by_an_opaque_piece_percent": 57, "daylight_through_a_10_nm_film_percent": 28, "width_of_hyperbolic_range_eV": 0.22, "absorption_of_a_small_sphere_in_water_um2_per_um3": {"400 to 700 nm": 13, "700 to 1350 nm": 4.3}, "mean_interband_ε2_from_800_to_2500_nm": 11}, "structure": {"cell": {"a": 4.256, "b": 4.875, "c": 20.006}, "sites": [["Ba", "4i", 0, 0, 0.183], ["Ca", "2b", 0, 0.5, 0.5], ["Al", "4j", 0.5, 0, 0.4378], ["Ge", "4i", 0, 0, 0.3689]], "relaxed_in": "r²SCAN", "starting_structure": "a calculated one from the Open Quantum Materials Database"}, "ground_state": {"method": "r²SCAN", "program": "dft", "energy_above_hull_meV_per_atom": 33, "magnetic_order": "none"}, "notes_on_the_results": {"notes": ["The free electrons' plasma energy is 2.10 eV (2.9 along a, 2.1 along b and 0.7 along c). The plasmon is given for light polarised along a, where the crystal conducts best. That polarisation's ε₁ first rises through zero at 0.61 eV, but with an ε₂ of 7.2 that is too damped to count as a plasmon. The lowest zero that is sharp, or has little loss, is the plasmon at 10.77 eV.", "Up to 8 eV, the mean ε₂ of the transitions between bands has a local peak of 17 at 2.0 eV. For light polarised along a, the ε₂ of the transitions between bands is already over 1 at 0.3 eV, the lowest energy that is looked at, so no onset is given. A clear window, in which it stays under 1 just above the plasmon, is looked for only where the plasmon lies under 5 eV.", "At 633 nm, by axis, ε is 10 + 20i along a, 9.8 + 10i along b and 9.9 + 22i along c. Depending on the polarisation, it reflects 49% along a, 38% along b and 51% along c, a contrast of 13 points.", "The absorption of a small sphere of it in water has no strong, clear peak between 0.5 and 5 eV, but rises to 88 μm² per μm³ by 5 eV. The sphere's plasmon needs ε₁ near −3.5 and a small ε₂.", "From 0.3 eV, the lowest energy that is looked at, to 0.52 eV the crystal is hyperbolic: ε₁ is negative for one polarisation and positive for another, and in both larger in size than ε₂. The loss matters least at 0.33 eV, where ε is −50 + 23i along a, −21 + 21i along b and 24 + 7.1i along c. Its upper end is set by the negative ε₁, and just beyond it ε is −7.5 + 8.1i along a."]}, "run_times": {"this_property": ["r²SCAN single point with independent-particle optics (7 atoms, 320 k-points, 160-point k-mesh for the optics, 105 bands, k·p interpolation between the k-points): 57 s on 4 vCPUs (AMD EPYC)."]}}